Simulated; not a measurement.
{"formula": "PrMnGe", "space_group": "P4/nmm", "property": "electric field gradients and quadrupole couplings", "method": {"name": "r²SCAN", "program": "our DFT code", "known_error": "In our tests on 74 crystals, none a known magnet or with a U, 83 quadrupole couplings lay typically 10% from the measured ones, but small ones can be far off, and in four salts with nearly degenerate d orbitals Fe's Mössbauer splittings were mostly 1.6 to 3 times too large."}, "notes": ["The gradients are for atoms at rest. Vzz is the tensor's principal value of largest size. A coupling is the size of eQVzz/h, for the isotope's tabulated quadrupole moment Q (Stone, IAEA, INDC(NDS)-0833, 2021).", "The gradients are those of the magnetic state, whose order, uneven filling of the orbitals or slight distortion can give a site a gradient or an asymmetry that the structure's symmetry forbids. Where it makes a site's atoms differ, the largest is given. An NQR line leaves out the hyperfine field of that order, which would split it.", "In our tests on five metals of lanthanides with 4f in the core, each relaxed in both codes, our DFT code's and VASP's gradients at atoms other than the lanthanide and Pt differed by up to a quarter, and small ones and their asymmetries by more.", "Any hyperfine field from the 4f moments of Pr is left out.", "The remaining notes are on the crystal's structure and ground state.", "Pr is calculated as trivalent, with its 4f electrons held in the core, so their moment and levels are left out. Its PAW file is pslibrary's, regenerated with an added f projector that was set by agreement with VASP.", "r²SCAN can give a metal moments that are too large, or that the real one lacks, and can choose the wrong order.", "r²SCAN's large moments on Mn made several metals' volumes over 5% too large in our tests."], "caution": "Some of these results are doubtful; see the notes after them.", "structure": {"origin_choice": 2, "cell": {"a": 4.203, "c": 7.51}, "sites": [["Pr", "2c", 0.25, 0.25, 0.3491], ["Mn", "2a", 0.75, 0.25, 0], ["Ge", "2c", 0.25, 0.25, 0.787]], "relaxed_in": "r²SCAN", "starting_structure": "a calculated one from the Materials Project"}, "values": {"sites": {"Pr": {"Vzz_1e21_V_per_m2": null}, "Mn": {"Vzz_1e21_V_per_m2": 0.1, "asymmetry": 0.0, "Vzz_axis": "along c", "isotope": "55Mn", "quadrupole_coupling_size_MHz": 0.759, "highest_NQR_line_MHz": 0.228}, "Ge": {"Vzz_1e21_V_per_m2": 1.95, "asymmetry": 0.0, "isotope": "73Ge", "quadrupole_coupling_size_MHz": 9.22, "highest_NQR_line_MHz": 1.54}}}, "ground_state": {"method": "r²SCAN", "program": "our DFT code", "energy_above_hull_meV_per_atom": 0, "magnetic_order_without_4f_moments": "antiferromagnetic"}, "notes_on_the_results": {"notes": ["In 10²¹ V/m², Vzz comes out as +4.11 (asymmetry 0.00) at Pr. That isn't given as a value, since the 4f electrons are frozen as a round shell, which leaves out their own gradient.", "By Löwdin's projections, Mn's d orbitals hold 5.49 electrons, and dxy + dx²−y² − (dxz + dyz)/2 − dz² is −0.01, with z along the axis of Vzz. These counts move charge from anions to cations, so they compare only between sites with like neighbours, and to about 0.03 electron. A positive imbalance makes Vzz more positive, but uneven p orbitals, which aren't counted, often outweigh it.", "At Ge, a coarser mesh of k-points may change the gradient by up to a quarter, or by 0.04 × 10²¹ V/m² where it is small."]}, "run_times": {"this_property": ["Our DFT code, r²SCAN single point with electric field gradients, 2 runs (6 atoms, spin-polarised): 35 s (1,440 k-points) and 62 s (3,072 k-points) on 16 vCPUs (AMD EPYC).", "Our DFT code, r²SCAN single point (6 atoms, 648 k-points, spin-polarised): 85 s on 4 vCPUs (AMD EPYC).", "Together these used 32 vCPU-minutes."]}}